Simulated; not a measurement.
{"material": "Si₀.₁₅₆₂₅Ge₀.₈₄₃₇₅/Si₀.₅₃₁₂₅Ge₀.₄₆₈₇₅ on Si₀.₂₅Ge₀.₇₅(001)", "family": "junctions of silicon, germanium and tin", "design": {"substrate": "Si0.25Ge0.75", "face": "001", "first": "Si0.15625Ge0.84375", "second": "Si0.53125Ge0.46875"}, "junction": "Si₀.₁₅₆₂₅Ge₀.₈₄₃₇₅/Si₀.₅₃₁₂₅Ge₀.₄₆₈₇₅ on Si₀.₂₅Ge₀.₇₅(001)", "substrate": "Si0.25Ge0.75", "face": "001", "method": "VASP. Each layer is strained to the substrate's lattice and relaxed in r²SCAN+rVV10. Its band edges are HSE06's, plus the shift that spin–orbit coupling gives the valence edge in r²SCAN. A superlattice of the two, relaxed in r²SCAN, lines them up. An alloy's conduction edge is the centre of its lowest unfolded valley. Its valence edge comes from the centre of its cell's three top levels, split again by the standard three-band formula, with its parents' calculated splitting under this strain and the cell's own strength of spin–orbit coupling.", "check_against_measurements": {"summary": "Against 19 measured junctions on (001), the barrier for holes missed by 0.10 eV on average, which passed narrowly. Most were measured by only one laboratory each, 17 have pure silicon as one side, and only three differ in tin, by up to 10%. The four barriers for electrons all join silicon to alloys with at most 35% germanium, so those in germanium-rich or tin alloys are unchecked, as are junctions of germanium with its tin alloys, the (110) face and the gaps.", "properties": {"barrier for holes": {"bar": "met", "least_change_taken_as_resolved": "0.2 eV"}, "barrier for electrons": {"bar": "missed, with only four measured junctions against the six needed, though those were 0.05 eV off on average", "least_change_taken_as_resolved": "0.2 eV"}}}, "limits": "The atoms are at rest and the interfaces abrupt. Each layer is taken as coherent and uniform, whether or not it could be grown so. This method's gaps are mostly too small, by up to about 0.3 eV in cubic III–V compounds, 0.5 in cubic II–VI ones and 0.9 in ZnO, so it can close a narrow gap that is really open. Against the centre of the top levels in cells of 256 atoms, in r²SCAN without spin–orbit coupling, an alloy's valence edge was mostly within 0.04 eV, but up to 0.12 too low in alloys of very unlike anions, whose highest, partly localised level lay up to 0.18 above it. The small cell also mixes the valleys, so the conduction edge can lie 0.3 eV above the cell's lowest level, and is then uncertain by about 0.1.", "definition": "A barrier is the step in energy that a carrier meets in passing from the first layer into the second, as the mean of the superlattice's two interfaces. For electrons it is the second layer's conduction edge less the first's, and for holes the first layer's valence edge less the second's.", "barriers_eV": {"HSE06": {"electrons": -0.361, "holes": 0.21}, "HSE06 with spin–orbit coupling": {"electrons": -0.361, "holes": 0.269}}, "alignment_as_calculated": "of type II, with electrons in the second layer and holes in the first, whose edges lie 0.54 eV apart", "first_layer": {"material": "Si0.15625Ge0.84375", "cell": "one special quasirandom structure of 32 atoms", "unstrained_a_by_Vegards_law_A": 5.616, "mean_strain_in_plane_percent": -0.36, "strain_along_growth_axis_percent": 0.15, "mean_tensile_stress_in_plane_GPa": -0.4, "mean_bond_lengths_A": {"Ge–Ge": 2.44, "Si–Ge": 2.4, "Si–Si": 2.362}, "band_gap_eV": {"HSE06": 0.984, "HSE06 with spin–orbit coupling": 0.899}, "HSE06_valleys_above_conduction_edge_eV": {"L": [0.0, 0.02, 0.01, 0.01], "Δ": [0.02, 0.02, 0.05], "X": [0.14, 0.15, 0.17], "Γ": [0.44]}, "splitting_of_top_two_valence_bands_from_its_parents_under_this_strain_eV": 0.033, "small_cells_own_highest_level_above_the_valence_edge_eV": -0.0, "structure_before_relaxing": {"cell_A": [[7.914, 0.0, 0.0], [0.0, 7.914, 0.0], [0.0, 0.0, 11.27]], "symbols": ["Si", "Ge", "Ge", "Ge", "Si", "Ge", "Ge", "Ge", "Ge", "Ge", "Ge", "Ge", "Si", "Ge", "Ge", "Ge", "Ge", "Ge", "Si", "Si", "Ge", "Ge", "Ge", "Ge", "Ge", "Ge", "Ge", "Ge", "Ge", "Ge", "Ge", "Ge"], "positions_A": [[0.0, 0.0, 0.704], [1.978, 0.0, 2.113], [1.978, 1.978, 3.522], [0.0, 1.978, 4.931], [0.0, 0.0, 6.339], [1.978, 0.0, 7.748], [1.978, 1.978, 9.157], [0.0, 1.978, 10.565], [0.0, 3.957, 0.704], [1.978, 3.957, 2.113], [1.978, 5.935, 3.522], [0.0, 5.935, 4.931], [0.0, 3.957, 6.339], [1.978, 3.957, 7.748], [1.978, 5.935, 9.157], [0.0, 5.935, 10.565], [3.957, 0.0, 0.704], [5.935, 0.0, 2.113], [5.935, 1.978, 3.522], [3.957, 1.978, 4.931], [3.957, 0.0, 6.339], [5.935, 0.0, 7.748], [5.935, 1.978, 9.157], [3.957, 1.978, 10.565], [3.957, 3.957, 0.704], [5.935, 3.957, 2.113], [5.935, 5.935, 3.522], [3.957, 5.935, 4.931], [3.957, 3.957, 6.339], [5.935, 3.957, 7.748], [5.935, 5.935, 9.157], [3.957, 5.935, 10.565]]}, "structure_after_relaxing": {"cell_A": [[7.914, 0.0, 0.0], [0.0, 7.914, 0.0], [0.0, 0.0, 11.249]], "symbols": ["Si", "Ge", "Ge", "Ge", "Si", "Ge", "Ge", "Ge", "Ge", "Ge", "Ge", "Ge", "Si", "Ge", "Ge", "Ge", "Ge", "Ge", "Si", "Si", "Ge", "Ge", "Ge", "Ge", "Ge", "Ge", "Ge", "Ge", "Ge", "Ge", "Ge", "Ge"], "positions_A": [[-0.005, 0.008, 0.718], [1.951, 0.006, 2.1], [1.994, 1.974, 3.545], [-0.027, 1.979, 4.944], [-0.003, 0.005, 6.32], [1.955, 0.008, 7.698], [1.965, 1.974, 9.132], [-0.001, 1.95, 10.569], [-0.006, 3.948, 0.716], [1.977, 3.951, 2.122], [1.964, 5.94, 3.521], [-0.001, 5.935, 4.968], [-0.003, 3.952, 6.321], [1.951, 3.949, 7.704], [1.969, 5.94, 9.127], [-0.005, 5.963, 10.576], [3.961, 0.004, 0.709], [5.962, 0.032, 2.123], [5.922, 1.974, 3.544], [3.984, 1.974, 4.894], [3.962, 0.031, 6.298], [5.96, 0.004, 7.704], [5.948, 1.974, 9.132], [3.957, 1.978, 10.532], [3.962, 3.953, 0.709], [5.935, 3.926, 2.147], [5.948, 5.941, 3.521], [3.957, 5.94, 4.914], [3.962, 3.927, 6.298], [5.964, 3.953, 7.711], [5.945, 5.94, 9.127], [3.961, 5.936, 10.538]]}}, "second_layer": {"material": "Si0.53125Ge0.46875", "cell": "one special quasirandom structure of 32 atoms", "unstrained_a_by_Vegards_law_A": 5.534, "mean_strain_in_plane_percent": 1.12, "strain_along_growth_axis_percent": -1.09, "mean_tensile_stress_in_plane_GPa": 2.0, "mean_bond_lengths_A": {"Ge–Ge": 2.448, "Si–Ge": 2.408, "Si–Si": 2.369}, "band_gap_eV": {"HSE06": 0.833, "HSE06 with spin–orbit coupling": 0.807}, "HSE06_valleys_above_conduction_edge_eV": {"Δ": [0.23, 0.24, 0.0], "X": [0.34, 0.35, 0.14], "L": [0.52, 0.55, 0.55, 0.53], "Γ": [1.52]}, "splitting_of_top_two_valence_bands_from_its_parents_under_this_strain_eV": 0.116, "small_cells_own_highest_level_above_the_valence_edge_eV": -0.002, "structure_before_relaxing": {"cell_A": [[7.914, 0.0, 0.0], [0.0, 7.914, 0.0], [0.0, 0.0, 10.953]], "symbols": ["Ge", "Si", "Si", "Ge", "Ge", "Si", "Ge", "Si", "Ge", "Si", "Si", "Si", "Si", "Si", "Ge", "Ge", "Si", "Ge", "Si", "Si", "Si", "Ge", "Ge", "Ge", "Si", "Ge", "Si", "Ge", "Si", "Ge", "Ge", "Si"], "positions_A": [[0.0, 0.0, 0.685], [1.978, 0.0, 2.054], [1.978, 1.978, 3.423], [0.0, 1.978, 4.792], [0.0, 0.0, 6.161], [1.978, 0.0, 7.53], [1.978, 1.978, 8.899], [0.0, 1.978, 10.268], [0.0, 3.957, 0.685], [1.978, 3.957, 2.054], [1.978, 5.935, 3.423], [0.0, 5.935, 4.792], [0.0, 3.957, 6.161], [1.978, 3.957, 7.53], [1.978, 5.935, 8.899], [0.0, 5.935, 10.268], [3.957, 0.0, 0.685], [5.935, 0.0, 2.054], [5.935, 1.978, 3.423], [3.957, 1.978, 4.792], [3.957, 0.0, 6.161], [5.935, 0.0, 7.53], [5.935, 1.978, 8.899], [3.957, 1.978, 10.268], [3.957, 3.957, 0.685], [5.935, 3.957, 2.054], [5.935, 5.935, 3.423], [3.957, 5.935, 4.792], [3.957, 3.957, 6.161], [5.935, 3.957, 7.53], [5.935, 5.935, 8.899], [3.957, 5.935, 10.268]]}, "structure_after_relaxing": {"cell_A": [[7.914, 0.0, 0.0], [0.0, 7.914, 0.0], [0.0, 0.0, 10.947]], "symbols": ["Ge", "Si", "Si", "Ge", "Ge", "Si", "Ge", "Si", "Ge", "Si", "Si", "Si", "Si", "Si", "Ge", "Ge", "Si", "Ge", "Si", "Si", "Si", "Ge", "Ge", "Ge", "Si", "Ge", "Si", "Ge", "Si", "Ge", "Ge", "Si"], "positions_A": [[0.031, 0.031, 0.706], [2.005, -0.001, 2.083], [2.02, 1.982, 3.4], [0.016, 2.005, 4.756], [0.031, -0.03, 6.135], [2.008, 0.001, 7.5], [1.959, 1.983, 8.86], [0.016, 1.979, 10.262], [0.031, 3.926, 0.706], [2.009, 3.957, 2.078], [1.963, 5.931, 3.4], [0.015, 5.909, 4.756], [0.03, 3.985, 6.134], [1.983, 3.957, 7.478], [2.022, 5.932, 8.859], [0.017, 5.936, 10.262], [3.927, -0.029, 0.707], [5.908, -0.001, 2.086], [5.897, 1.982, 3.453], [3.942, 1.979, 4.79], [3.927, 0.029, 6.137], [5.905, 0.001, 7.502], [5.953, 1.984, 8.92], [3.938, 1.982, 10.313], [3.926, 3.986, 0.706], [5.904, 3.957, 2.079], [5.952, 5.931, 3.453], [3.942, 5.935, 4.791], [3.927, 3.929, 6.137], [5.932, 3.957, 7.478], [5.894, 5.931, 8.919], [3.939, 5.932, 10.31]]}}, "superlattice_before_relaxing": {"cell_A": [[7.914, 0.0, 0.0], [0.0, 7.914, 0.0], [0.0, 0.0, 33.294]], "symbols": ["Si", "Ge", "Ge", "Ge", "Si", "Ge", "Ge", "Ge", "Ge", "Ge", "Ge", "Ge", "Si", "Ge", "Ge", "Ge", "Ge", "Ge", "Si", "Si", "Ge", "Ge", "Ge", "Ge", "Ge", "Ge", "Ge", "Ge", "Ge", "Ge", "Ge", "Ge", "Si", "Ge", "Ge", "Ge", "Ge", "Ge", "Ge", "Ge", "Ge", "Ge", "Si", "Si", "Ge", "Ge", "Ge", "Ge", "Ge", "Si", "Si", "Ge", "Ge", "Si", "Ge", "Si", "Ge", "Si", "Si", "Si", "Si", "Si", "Ge", "Ge", "Si", "Ge", "Si", "Si", "Si", "Ge", "Ge", "Ge", "Si", "Ge", "Si", "Ge", "Si", "Ge", "Ge", "Si", "Ge", "Si", "Si", "Ge", "Ge", "Si", "Si", "Si", "Si", "Ge", "Si", "Si", "Si", "Ge", "Si", "Ge"], "positions_A": [[7.909, 0.008, 0.718], [1.951, 0.006, 2.1], [1.994, 1.974, 3.545], [7.887, 1.979, 4.944], [7.911, 0.005, 6.32], [1.955, 0.008, 7.698], [1.965, 1.974, 9.132], [7.913, 1.95, 10.569], [7.908, 3.948, 0.716], [1.977, 3.951, 2.122], [1.964, 5.94, 3.521], [7.913, 5.935, 4.968], [7.91, 3.952, 6.321], [1.951, 3.949, 7.704], [1.969, 5.94, 9.127], [7.909, 5.963, 10.576], [3.961, 0.004, 0.709], [5.962, 0.032, 2.123], [5.922, 1.974, 3.544], [3.984, 1.974, 4.894], [3.962, 0.031, 6.298], [5.96, 0.004, 7.704], [5.948, 1.974, 9.132], [3.957, 1.978, 10.532], [3.962, 3.953, 0.709], [5.935, 3.926, 2.147], [5.948, 5.941, 3.521], [3.957, 5.94, 4.914], [3.962, 3.927, 6.298], [5.964, 3.953, 7.711], [5.945, 5.94, 9.127], [3.961, 5.936, 10.538], [7.909, 0.008, 11.966], [1.951, 0.006, 13.349], [1.994, 1.974, 14.794], [7.887, 1.979, 16.193], [7.908, 3.948, 11.965], [1.977, 3.951, 13.371], [1.964, 5.94, 14.77], [7.913, 5.935, 16.217], [3.961, 0.004, 11.958], [5.962, 0.032, 13.372], [5.922, 1.974, 14.793], [3.984, 1.974, 16.143], [3.962, 3.953, 11.958], [5.935, 3.926, 13.396], [5.948, 5.941, 14.77], [3.957, 5.94, 16.163], [0.031, 0.031, 17.58], [2.005, 7.913, 18.957], [2.02, 1.982, 20.273], [0.016, 2.005, 21.629], [0.031, 7.884, 23.009], [2.008, 0.001, 24.374], [1.959, 1.983, 25.733], [0.016, 1.979, 27.135], [0.031, 3.926, 17.579], [2.009, 3.957, 18.951], [1.963, 5.931, 20.273], [0.015, 5.909, 21.63], [0.03, 3.985, 23.008], [1.983, 3.957, 24.352], [2.022, 5.932, 25.733], [0.017, 5.936, 27.135], [3.927, 7.885, 17.58], [5.908, 7.913, 18.959], [5.897, 1.982, 20.326], [3.942, 1.979, 21.664], [3.927, 0.029, 23.011], [5.905, 0.001, 24.376], [5.953, 1.984, 25.793], [3.938, 1.982, 27.186], [3.926, 3.986, 17.58], [5.904, 3.957, 18.953], [5.952, 5.931, 20.326], [3.942, 5.935, 21.664], [3.927, 3.929, 23.01], [5.932, 3.957, 24.352], [5.894, 5.931, 25.792], [3.939, 5.932, 27.184], [0.031, 0.031, 28.527], [2.005, 7.913, 29.904], [2.02, 1.982, 31.22], [0.016, 2.005, 32.576], [0.031, 3.926, 28.526], [2.009, 3.957, 29.898], [1.963, 5.931, 31.22], [0.015, 5.909, 32.577], [3.927, 7.885, 28.528], [5.908, 7.913, 29.907], [5.897, 1.982, 31.273], [3.942, 1.979, 32.611], [3.926, 3.986, 28.527], [5.904, 3.957, 29.9], [5.952, 5.931, 31.274], [3.942, 5.935, 32.612]]}, "superlattice_after_relaxing": {"cell_A": [[7.914, 0.0, 0.0], [0.0, 7.914, 0.0], [0.0, 0.0, 33.294]], "symbols": ["Si", "Ge", "Ge", "Ge", "Si", "Ge", "Ge", "Ge", "Ge", "Ge", "Ge", "Ge", "Si", "Ge", "Ge", "Ge", "Ge", "Ge", "Si", "Si", "Ge", "Ge", "Ge", "Ge", "Ge", "Ge", "Ge", "Ge", "Ge", "Ge", "Ge", "Ge", "Si", "Ge", "Ge", "Ge", "Ge", "Ge", "Ge", "Ge", "Ge", "Ge", "Si", "Si", "Ge", "Ge", "Ge", "Ge", "Ge", "Si", "Si", "Ge", "Ge", "Si", "Ge", "Si", "Ge", "Si", "Si", "Si", "Si", "Si", "Ge", "Ge", "Si", "Ge", "Si", "Si", "Si", "Ge", "Ge", "Ge", "Si", "Ge", "Si", "Ge", "Si", "Ge", "Ge", "Si", "Ge", "Si", "Si", "Ge", "Ge", "Si", "Si", "Si", "Si", "Ge", "Si", "Si", "Si", "Ge", "Si", "Ge"], "positions_A": [[7.913, -0.01, 0.687], [1.946, 0.007, 2.088], [1.986, 1.973, 3.536], [7.886, 1.978, 4.941], [7.91, 0.003, 6.314], [1.953, 0.008, 7.694], [1.961, 1.974, 9.133], [7.911, 1.951, 10.579], [7.912, 3.969, 0.684], [1.972, 3.949, 2.11], [1.966, 5.939, 3.508], [7.912, 5.935, 4.955], [7.911, 3.953, 6.314], [1.949, 3.949, 7.7], [1.966, 5.939, 9.127], [7.907, 5.961, 10.586], [3.958, 0.03, 0.703], [5.968, 0.034, 2.104], [5.93, 1.974, 3.53], [3.985, 1.974, 4.878], [3.963, 0.032, 6.29], [5.963, 0.003, 7.7], [5.952, 1.974, 9.13], [3.959, 1.978, 10.526], [3.958, 3.927, 0.7], [5.941, 3.923, 2.126], [5.948, 5.94, 3.503], [3.959, 5.94, 4.903], [3.963, 3.925, 6.29], [5.967, 3.953, 7.706], [5.948, 5.939, 9.125], [3.963, 5.935, 10.532], [7.906, 0.008, 11.981], [1.962, 0.005, 13.348], [2.013, 1.97, 14.796], [7.891, 1.977, 16.154], [7.905, 3.947, 11.986], [1.992, 3.951, 13.377], [1.982, 5.943, 14.775], [7.92, 5.936, 16.194], [3.963, 0.003, 11.95], [5.95, 0.031, 13.383], [5.899, 1.971, 14.81], [3.976, 1.968, 16.203], [3.964, 3.953, 11.951], [5.92, 3.926, 13.412], [5.929, 5.943, 14.792], [3.949, 5.946, 16.219], [0.021, 0.013, 17.597], [2.011, 7.925, 18.947], [2.018, 1.983, 20.275], [0.018, 2.007, 21.635], [0.032, 7.879, 23.004], [2.007, 0.0, 24.375], [1.958, 1.985, 25.734], [0.018, 1.98, 27.139], [0.02, 3.942, 17.594], [2.02, 3.944, 18.932], [1.977, 5.929, 20.252], [0.02, 5.908, 21.611], [0.032, 3.991, 23.003], [1.982, 3.959, 24.351], [2.022, 5.93, 25.735], [0.018, 5.936, 27.137], [3.939, 7.94, 17.574], [5.904, 7.919, 18.974], [5.9, 1.984, 20.339], [3.941, 1.98, 21.666], [3.925, 0.029, 23.012], [5.905, -0.0, 24.377], [5.954, 1.986, 25.796], [3.935, 1.988, 27.194], [3.939, 3.931, 17.548], [5.894, 3.95, 18.958], [5.939, 5.928, 20.327], [3.938, 5.934, 21.669], [3.926, 3.929, 23.012], [5.932, 3.96, 24.352], [5.892, 5.929, 25.797], [3.936, 5.928, 27.191], [0.035, 0.031, 28.528], [2.006, 7.911, 29.911], [2.016, 1.973, 31.233], [0.007, 1.949, 32.584], [0.035, 3.928, 28.531], [1.998, 3.962, 29.926], [1.952, 5.943, 31.251], [0.001, 5.965, 32.619], [3.922, 7.883, 28.528], [5.906, 7.912, 29.896], [5.9, 1.973, 31.267], [3.951, 1.977, 32.599], [3.922, 3.989, 28.552], [5.914, 3.96, 29.911], [5.964, 5.942, 31.274], [3.958, 5.937, 32.6]]}, "run_times": ["r²SCAN+rVV10 relaxation of a strained layer in VASP, 2 runs (32 atoms): 1,394 to 4,111 s each on 16 vCPUs (AMD EPYC, Intel Xeon).", "r²SCAN and HSE06 levels of a strained layer in VASP, 2 runs (32 atoms): 1,788 to 4,453 s each on 16 vCPUs (AMD EPYC, Intel Xeon).", "r²SCAN levels of a strained layer, without and with spin–orbit coupling, in VASP, 2 runs (32 atoms): 648 to 752 s each on 16 vCPUs (AMD EPYC).", "r²SCAN relaxation of the superlattice in VASP (96 atoms): 1,270 s on 60 vCPUs (AMD EPYC)."]}